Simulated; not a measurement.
{"formula": "RbHgSe", "space_group": "Pmm2", "property": "relaxed structure and formation energy", "method": {"name": "r²SCAN+rVV10", "program": "dft"}, "notes": ["The values with spin–orbit coupling rest on a further run, with no atom moved. All the others leave it out.", "The hull is built from a list of measured and predicted phases of these elements, in the same method. Most of those were relaxed by a learned potential and then loosely by DFT, which in a few left the potential's cell as it was.", "A label such as Hg1 counts that element's sites, in the structure's order.", "The formation energy is relative to bcc Rb, solid Hg and trigonal Se.", "The gap in r²SCAN+rVV10 is typically 20 to 30% too narrow, by our tests.", "With spin–orbit coupling a gap in r²SCAN+rVV10 is usually too narrow, so it needn't be nearer the real one than the gap without."], "caution": "Some of these results are doubtful; see the notes after them.", "values": {"formation_energy_eV_per_atom": -0.71, "energy_above_hull_meV_per_atom": 126, "cohesive_energy_eV_per_atom": 2.13, "band_gap_eV": 1.76, "gap_is_direct": false, "least_direct_gap_eV": 2.05, "density_g_per_cm3": 4.79, "volume_Å3_per_atom": 42.15, "magnetic_order": "none", "formation_energy_with_spin_orbit_eV_per_atom": -0.704, "band_gap_with_spin_orbit_eV": 1.6, "least_direct_gap_with_spin_orbit_eV": 1.91, "dimensions_of_bonding": 3, "is_polar": true, "nearest_neighbours_Å": {"Hg–Se": 2.44, "Rb–Se": 3.43}, "neighbours": {"Rb": "4 Se (2 at 3.43 and 2 at 3.45 Å) and 2 Hg at 3.77 Å", "Hg1": "2 Se at 2.44 Å (178° apart)", "Hg2": "2 Se at 3.33 Å (122° apart) and 4 Rb at 3.77 Å", "Se": "2 Hg at 2.44 and 3.33 Å and 4 Rb (2 at 3.43 and 2 at 3.45 Å)"}, "lowest_mixture_of_other_formulas": [{"formula": "Rb2HgSe2", "space_group": "Pbam", "share_of_atoms": 0.833, "formation_energy_eV_per_atom": -1.003, "structure_is_by_analogy": true}, {"formula": "Hg", "share_of_atoms": 0.167}], "energy_above_that_mixture_meV_per_atom": 126}, "structure": {"cell": {"a": 4.878, "b": 10.7, "c": 4.845}, "sites": [["Rb", "2g", 0, 0.2432, 0], ["Hg", "1c", 0.5, 0, 0.4892], ["Hg", "1d", 0.5, 0.5, 0.8297], ["Se", "2h", 0.5, 0.2277, 0.4965]], "relaxed_in": "r²SCAN+rVV10", "before_relaxation": {"source": "a calculated one from the Alexandria database", "space_group": "Pmm2", "cell": {"a": 4.94, "b": 11.461, "c": 4.953}, "sites": [["Rb", "2g", 0, 0.2394, 0], ["Hg", "1c", 0.5, 0, 0.4916], ["Hg", "1d", 0.5, 0.5, 0.6499], ["Se", "2h", 0.5, 0.2164, 0.4996]]}}, "notes_on_the_results": {"notes": ["DFT reaches this structure both by itself and after a learned potential has taken the relaxation's first steps. No distortion of lower symmetry was looked for, except any that an order of spins or orbitals brings, so the crystal may be unstable against one.", "The crystal's relaxation moved far from the starting structure.", "Another structure of this formula, one from Alexandria in space group Pm, lies 3 meV per atom below the crystal, which counts as a tie, and its volume is about 3% smaller.", "No moments survive from a start with parallel spins.", "The band gap is indirect, from the zone-boundary point k = (0, 0.5, 0) to the zone-boundary point k = (0, 0, 0.5). The least direct gap lies at the zone-boundary point k = (0, 0.5, 0). Here k is in the reciprocal axes of the conventional cell."], "on_the_method": {"known_error": "On compounds with a large volume per atom in our tests, it missed measured formation enthalpies by 0.06 eV per atom and volumes by 1.7% on average. Its competing phases and elements may have used any of our builds. Put on one zero, their energies agreed within 0.13 meV per atom in nine of ten, but about one magnetic run in fifty ended in another state."}}, "run_times": {"relaxation_and_ground_state": ["The learned potential PET-MAD, first guess at the structure, which DFT may not use (6 atoms): 11 s on 4 vCPUs (AMD EPYC).", "r²SCAN+rVV10 single point, 3 runs (6 atoms): from 11 s (24 k-points) to 25 s (48 k-points, spin-polarised) on 4 vCPUs (Intel Xeon), summing to 55 s.", "r²SCAN+rVV10 relaxation, 3 runs (6 atoms): from 7 s (24 k-points, 2 steps) to 36 s (48 k-points, 8 steps) on 4 vCPUs, summing to 75 s.", "r²SCAN+rVV10 relaxation (6 atoms, 168 k-points, 2 steps): 9 s on 16 vCPUs (Intel Xeon).", "r²SCAN+rVV10 single point with band energies, 2 runs (6 atoms, 48 k-points): 22 s (bands at 44 k-points) and 27 s (bands at 76 k-points) on 4 vCPUs (Intel Xeon).", "r²SCAN+rVV10+SOC single point with band energies, 2 runs (6 atoms, 24 k-points): 11 s (with a search for the band edges over many further k-points) and 16 s (bands at 11 k-points) on 16 vCPUs (Intel Xeon).", "Together these used 22 vCPU-minutes."]}}